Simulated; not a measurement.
{"compound": "Fe(C5Me5)(C11H11)", "formula": "C21H26Fe", "g_per_mol": 334.3, "ligands_with_charges_guessed_from_their_bond_lengths": {"C5Me5": "Cc1c(C)c(C)[c-](C)c1C, bound by 5 C", "C11H11": "Cc1ccc(C)[c-]2cccc12, bound by 5 C"}, "crystal": "The start is a measured structure (at 178 K, Jones et al., 2002, doi:10.1107/S1600536802003884; COD 2201133). As it's used here, it's in P2_1/c and is made of molecules, with 4 C21H26Fe in a primitive cell.", "method": "Plane-wave PAW DFT in VASP 6.6.1, at 520 eV, without spin–orbit coupling. rev-vdW-DF2 relaxed the crystal, with its cell and in its starting symmetry unless a mode at Γ proved clearly unstable, and the free molecule. r²SCAN-D4, r²SCAN+rVV10 and, in all but the dearest crystals, PBE0-D4 are single points on those structures. The compound is taken to stay this crystal and to evaporate whole: melting, other crystal forms, the loss of a ligand and decomposition weren't calculated, so a value doesn't show that it can be sublimed. Each molecule is in a cube that keeps it over 9 Å from its images, with a dipole correction. The crystal's k-mesh is 2×2×1 for its energies, in a primitive cell of 8.3×13.8×14.5 Å, and repeats over at least 10.5 Å for its relaxation. PBE0's exact exchange is cut off at 7 Å in both phases. No larger or smaller molecule was tried in the vapour. Its vibrations weren't calculated, so it has no vapour pressure, and the crystal's stability is untested.", "known_errors": ["In a check against measurements, rev-vdW-DF2 met our marks for enthalpies and temperatures, but missed our mark for changes between like compounds. They're mostly halides, carbonyls, cyclopentadienyls and β-diketonates, with no amide or alkoxide. Some vibrations, single points and gases' shapes were redone after its first scores.", "On 69 measured crystals the enthalpy's mean error was 13% in rev-vdW-DF2, 13% in r²SCAN-D4, 19% in r²SCAN+rVV10 and 11% in PBE0-D4, with biases of +8%, +3%, +17% and +3%. Part of that is the measurements', as two of one compound differ by 13% on average, in the 39 that have several. In rev-vdW-DF2 the change between 92 like pairs was off by 14 kJ/mol (81% of its mean size), with the right sign in 40 of the 53 changes of 10 kJ/mol or more.", "On 29, the kelvins at which a measured pressure is reached were off by 8%, 12%, 8% and 12%, in that order of methods, and the pressures by a mean 1.0, 1.6, 1.0 and 1.7 powers of ten. For the 16 metal-organics, hypothetical packings included, log10 of the calculated pressure over the measured one averaged +1.2, +1.9, +0.1 and +2.4, and 9 M(acac)3's entropies of sublimation were 12 to 20% too high, which r²SCAN+rVV10's high enthalpies offset.", "Hypothetical packings were off by 24% in 25 enthalpies and 15% in 6 temperatures, in rev-vdW-DF2. The worst temperature, ZrBr4's, was off by -44%.", "A second DFT program, our DFT code, repeated 44 early crystals' static energies on the same structures. It differed by a mean 1.5% in r²SCAN+rVV10, but was always lower in rev-vdW-DF2: by 4 to 7% for compounds with carbon, and by up to 18% for halides.", "In small crystals, 680 eV (six tested) or finer grids (five) moved the static energies by 0.6% at most. Another 3 Å on the least vacuum and the mesh's least repeat (eleven) moved them by up to 0.3%, or 2% in SbI3. A larger cell for the vibrations moved six crystals' entropies by up to 1.6%, and their lowest optical modes by up to 7%, but in 39 whose first cell had forces of over 0.04 eV/Å it moved the entropy by up to 6%, and in 17 of those a low mode by 10 to 58%. ", "For a random 30 early molecules of over 35 atoms, a longer search of the gas's shapes, from another seed, gained at most 0.6 kJ/mol (0.3% of the static energy). "], "spin": {"net_unpaired_electrons": "0", "about": "The lowest that was found in r²SCAN, for the molecule in its starting shape. It's held in both phases, with the crystal's molecules parallel.", "others_in_kJ_per_mol_above_it": {"2": 139, "4": 264}}, "sublimation": [{"change": "Fe(C5Me5)(C11H11), crystal → Fe(C5Me5)(C11H11), gas", "static_energy_kJ_per_mol": {"rev-vdW-DF2": 122.1, "r²SCAN-D4": 109.2, "r²SCAN+rVV10": 127.9, "PBE0-D4": 103.2, "range": "24.7 kJ/mol, 21% of their mean size"}, "enthalpy_at_298_K_kJ_per_mol_guessed_as_2RT_less": {"rev-vdW-DF2": 117.1, "r²SCAN-D4": 104.2, "r²SCAN+rVV10": 123.0, "PBE0-D4": 98.2, "range": "24.8 kJ/mol, 22% of their mean size"}}], "parts_of_the_first_static_energy_kJ_per_mol": {"parting_the_rigid_molecules_in_rev-vdW-DF2": 125.2, "their_relaxing_in_the_gas_in_rev-vdW-DF2": -3.1, "the_D4_term_of_r²SCAN-D4": 75.3, "the_D4_term_of_PBE0-D4": 120.5}, "in_rev-vdW-DF2": {"mean_bonds_Å": {"measured": {"Fe–C": 2.053}, "relaxed_crystal": {"Fe–C": 2.046}, "gas": {"Fe–C": 2.045}}, "crystal": {"density_g_per_cm3": 1.354, "short_contacts_between_molecules_Å": {"C···H": 2.63, "H···H": 2.26, "C···C": 3.44}, "space_group": "P2_1/c", "hall_symbol": "-P 2ybc", "cell_Å_and_degrees": [8.265, 13.758, 16.007, 90.0, 115.706, 90.0], "fractional_sites": "Fe 0.2794 0.2955 0.2573; C 0.3215 0.0529 0.3846; C 0.2439 0.0190 0.2910; C 0.4249 0.1358 0.4119; C 0.2640 0.0684 0.2212; C 0.5057 0.1722 0.5097; C 0.1843 0.0333 0.1227; C 0.2523 0.5161 0.1909; C 0.0008 0.3574 0.0529; C 0.3005 0.4641 0.3970; C 0.8878 0.2038 0.1743; C 0.0617 0.2741 0.3804; C 0.5215 0.2999 0.2527; C 0.5439 0.2787 0.3450; C 0.4090 0.2263 0.1913; C 0.4512 0.1889 0.3419; C 0.3675 0.1561 0.2460; C 0.1744 0.4306 0.2183; C 0.0589 0.3582 0.1554; C 0.1939 0.4080 0.3103; C 0.0069 0.2909 0.2083; C 0.0896 0.3221 0.3040; H 0.2979 0.0112 0.4366; H 0.1643 0.9522 0.2745; H 0.4559 0.1311 0.5528; H 0.4750 0.2500 0.5120; H 0.6534 0.1662 0.5422; H 0.1047 0.9668 0.1141; H 0.2900 0.0175 0.0997; H 0.0964 0.0892 0.0747; H 0.1512 0.5744 0.1611; H 0.3669 0.5474 0.2504; H 0.2998 0.4969 0.1384; H 0.9552 0.2848 0.0229; H 0.1108 0.3794 0.0355; H 0.8885 0.4085 0.0169; H 0.4066 0.5074 0.3905; H 0.3659 0.4155 0.4572; H 0.2147 0.5150 0.4133; H 0.7584 0.2155 0.1777; H 0.9508 0.1391 0.2167; H 0.8582 0.1866 0.1018; H 0.9212 0.2829 0.3701; H 0.1499 0.3050 0.4485; H 0.0884 0.1952 0.3832; H 0.5753 0.3633 0.2324; H 0.6186 0.3228 0.4065; H 0.3634 0.2239 0.1166"}, "gas": {"Fe(C5Me5)(C11H11)": {"search": "The learned potential OrbMol-v2 relaxed 24 shaken starts, with any groups turned, and no other isomer tried. DFT relaxed the shape that it has in the crystal's start, and the potential's lowest. They ended within 0.3 kJ/mol. One ring was then turned halfway to its next atom and it was relaxed again, which gained under 0.3 kJ/mol, if anything.", "ligand_atoms_at_bonding_distance": "Fe has 10 C", "dipole_D": 1.33, "structure_Å": "Fe -0.055 -0.274 0.533; C 0.855 2.613 -1.884; C -0.562 2.561 -2.058; C 1.473 2.190 -0.729; C -1.408 2.084 -1.083; C 2.957 2.260 -0.523; C -2.898 2.044 -1.242; C -2.584 -2.218 0.452; C -1.262 -1.165 -2.297; C -0.209 -2.744 2.526; C 1.861 -1.050 -1.913; C 2.552 -2.029 1.083; C -0.305 0.791 2.244; C 0.935 1.138 1.613; C -1.377 1.053 1.329; C 0.633 1.683 0.313; C -0.811 1.629 0.136; C -1.130 -1.968 0.201; C -0.547 -1.497 -1.027; C -0.059 -2.205 1.138; C 0.886 -1.444 -0.851; C 1.187 -1.882 0.485; H 1.467 3.013 -2.699; H -0.986 2.922 -3.000; H 3.470 2.624 -1.424; H 3.369 1.268 -0.268; H 3.211 2.931 0.315; H -3.204 2.378 -2.244; H -3.396 2.688 -0.497; H -3.287 1.022 -1.086; H -2.855 -3.261 0.209; H -2.848 -2.047 1.506; H -3.219 -1.561 -0.161; H -0.874 -0.238 -2.749; H -2.341 -1.030 -2.132; H -1.140 -1.974 -3.039; H -0.169 -3.848 2.528; H -1.171 -2.450 2.973; H 0.592 -2.385 3.189; H 1.980 -1.860 -2.656; H 2.855 -0.838 -1.494; H 1.528 -0.150 -2.454; H 2.540 -1.848 2.168; H 3.267 -1.322 0.636; H 2.949 -3.047 0.922; H -0.411 0.361 3.239; H 1.926 1.024 2.049; H -2.433 0.864 1.513"}}}, "run_times": ["r²SCAN single point on a molecule, to choose its spin, in VASP, 3 runs (48 atoms): 73 to 159 s each on 16 vCPUs (AMD EPYC).", "rev-vdW-DF2 relaxation of a crystal and its cell in VASP (192 atoms): 2,409 s on 16 vCPUs (Intel Xeon).", "single points on a crystal, up to r²SCAN+rVV10, in VASP (192 atoms): 852 s on 16 vCPUs (AMD EPYC).", "single points on a crystal, up to PBE0, in VASP (192 atoms): 3,418 s on 32 vCPUs (AMD EPYC).", "rev-vdW-DF2 single point on a molecule in its crystal's shape, in VASP (48 atoms): 148 s on 16 vCPUs (Intel Xeon).", "a search of a molecule's shapes, with the learned potential OrbMol-v2 (48 atoms): 179 s on 8 vCPUs (AMD EPYC).", "rev-vdW-DF2 relaxation of a molecule in VASP, 3 runs (48 atoms): 893 to 1,564 s each on 16 vCPUs (AMD EPYC).", "single points on a molecule, up to r²SCAN+rVV10, in VASP (48 atoms): 440 s on 16 vCPUs (Intel Xeon).", "single points on a molecule, up to PBE0, in VASP (48 atoms): 332 s on 16 vCPUs (Intel Xeon)."]}